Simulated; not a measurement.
{"formula": "CuInS2", "space_group": "I-42d", "property": "effective masses", "method": {"name": "r²SCAN without spin–orbit coupling or phonons, as the bare bands' conductivity masses, averaged over each edge's carriers at 300 K", "program": "The DFT code and BoltzTraP2 26.3.1"}, "notes": ["A carrier's mass is the harmonic mean over directions.", "The distance to the next band is the least at one k-point, among the states within 0.1 eV of the edge.", "A density-of-states mass gives the effective density of states at 300 K, and can lie under the conductivity mass where a band isn't parabolic.", "Spin–orbit coupling on its heavy atoms can change the masses markedly.", "The remaining notes are on the crystal's structure and ground state.", "r²SCAN puts Cu's and Ag's filled d levels too high, so such a compound's gap is typically 0.6 to 1.1 eV too narrow, and can close."], "caution": "Some of these results are doubtful; see the notes after them.", "structure": {"cell": {"a": 5.521, "c": 11.132}, "sites": [["Cu", "4a", 0, 0, 0], ["In", "4b", 0, 0, 0.5], ["S", "8d", 0.2217, 0.25, 0.125]], "relaxed_in": "r²SCAN", "starting_structure": "a measured one from the Crystallography Open Database"}, "values": {"electron_mass_mₑ": 0.099, "electron_masses_by_direction_mₑ": {"in the ab plane": 0.097, "along c": 0.1}, "electron_density_of_states_mass_mₑ": 0.087, "effective_density_of_conduction_states_at_300_K_per_cm3": 6.5e+17, "conduction_bottom_at": "Γ", "distance_to_the_next_conduction_band_eV": 1.81, "hole_mass_mₑ": 0.98, "hole_masses_by_direction_mₑ": {"in the ab plane": 0.98, "along c": 0.98}, "hole_density_of_states_mass_mₑ": 2.0, "effective_density_of_valence_states_at_300_K_per_cm3": 7e+19, "valence_top_at": "Γ", "distance_to_the_next_valence_band_eV": 0.0}, "measured": ["The measured electron mass is 0.16 mₑ (quoted by Mudryi et al., Journal of Luminescence, 2017).", "Measured: electron mass 0.16 m_e.", "Measured: hole mass 1.3 m_e (roquesite, Hall effect)."], "ground_state": {"method": "r²SCAN", "program": "dft", "energy_above_hull_meV_per_atom": 0, "magnetic_order": "none"}, "notes_on_the_results": {"notes": ["The gap of these bands, 0.36 eV, is well under HSE06's with spin–orbit coupling, 1.17, so a light band's mass is probably too light."], "on_the_method": {"known_error": "These bands' gap is far from HSE06's, which our tests don't cover, and a light band's mass can then be off by a factor of two or more."}}, "run_times": {"this_property": ["r²SCAN single point with band energies, 3 runs (8 atoms, 147 k-points): from 17 s (bands at 46 k-points) to 31 s (bands at 133 k-points) on 4 vCPUs, summing to 74 s.", "r²SCAN single point with band energies, 3 runs (8 atoms, 147 k-points): from 13 s (bands at 251 k-points) to 18 s (bands at 320 k-points) on 16 vCPUs (AMD EPYC), summing to 47 s.", "BoltzTraP2, band interpolation and Boltzmann transport (8 atoms, 4 bands, 489 irreducible k-points): 22 s on 4 vCPUs (AMD EPYC).", "Together these used 19 vCPU-minutes."]}}